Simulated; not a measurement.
{"formula": "K2Mn3(HPO3)4", "space_group": "R-3m", "property": "orbital make-up of the electronic states", "method": {"name": "r²SCAN+U (U = 1.7 eV on Mn), with Löwdin's projections of the states", "program": "our DFT code", "known_error": "In our tests on eleven compounds of Cr to Ni, VASP's U, which acts on other orbitals than our DFT code's, gave the d states 1 to 9 points more of the valence edge, in one made the lowest empty state another band's, and moved the d states' centre up by up to 0.4 eV and the anion's p down by up to 0.6 in the five where those were compared, while another choice of orbitals often changes a share by 10 to 60% of itself."}, "notes": ["Our DFT code projects the states on free atoms' orbitals, made orthogonal by Löwdin's method, and our own script averages over energy, so counts and shares are approximate.", "A shell's centre is the mean energy of the middle 80% of its filled states, over all its element's atoms, and its marks are the means around their 10% and 90% points. Its count includes its share of the bonds, so a formally empty shell has one too.", "What a shell has below the lowest energy that is counted, as in the 2s bands of N, O and F, is left out, so its count can be short.", "Energies are from the valence-band top, and states are counted down to −12 eV, or −17 for K 3p. A shell may have gaps between its marks, so its centre is a mean and needn't be a level. Weight in a distant band can pull a mark far out, and the centre too.", "The U lowers the filled states of the shell that it acts on and raises the empty ones, so these figures depend on its size.", "The shares of the highest filled and the lowest empty state are means over any states that are degenerate with them. Those within 0.3 eV can differ, since a flatter band nearby can outweigh that state.", "The rest of the states lies in shells that aren't named, such as most elements' outer s, or in no orbital, as between the atoms. Most metals' empty p shells aren't projected on, so their neighbours' counts and shares take in part of that weight.", "The remaining notes are on the crystal's structure and ground state.", "In our tests on oxides of divalent Mn or Ni, the gap in r²SCAN with a U was mostly too narrow, by up to 1.8 eV.", "r²SCAN+U can choose the wrong magnetic order, or give one to a crystal that really has none."], "structure": {"cell": {"a": 5.452, "c": 35.162}, "sites": [["K", "6c", 0, 0, 0.1868], ["Mn", "3a", 0, 0, 0], ["Mn", "6c", 0, 0, 0.0847], ["H", "6c", 0, 0, 0.3438], ["H", "6c", 0, 0, 0.4019], ["P", "6c", 0, 0, 0.304], ["P", "6c", 0, 0, 0.4417], ["O", "18h", 0.1547, 0.8453, 0.5455], ["O", "18h", 0.1564, 0.8436, 0.7077]], "relaxed_in": "r²SCAN+U (U = 1.7 eV on Mn)", "starting_structure": "a measured one from the Crystallography Open Database"}, "values": {"filled_shells": {"K 3p": {"electrons_per_atom": 6.0, "centre_eV": -12.27, "lower_mark_eV": -12.4, "upper_mark_eV": -12.1}, "Mn 3d": {"electrons_per_atom": 5.2, "centre_eV": -2.05, "lower_mark_eV": -4.7, "upper_mark_eV": -0.2}, "H 1s": {"electrons_per_atom": 1.1, "centre_eV": -4.87, "lower_mark_eV": -9.2, "upper_mark_eV": -1.8}, "P 3p": {"electrons_per_atom": 1.5, "centre_eV": -6.21, "lower_mark_eV": -8.1, "upper_mark_eV": -3.5}, "O 2p": {"electrons_per_atom": 5.1, "centre_eV": -3.72, "lower_mark_eV": -7.0, "upper_mark_eV": -1.4}}, "shares_within_0.3_eV_of_the_valence_band_top_percent": {"Mn 3d": 58, "O 2p": 34, "H 1s": 2, "P 3p": 1, "the rest": 5}, "shares_within_0.3_eV_of_the_conduction_band_bottom_percent": {"Mn 3d": 88, "O 2p": 2, "P 3p": 1, "H 1s": 1, "the rest": 8}, "shares_of_the_highest_filled_state_percent": {"Mn 3d": 57, "O 2p": 37, "P 3p": 1, "the rest": 5}, "shares_of_the_lowest_empty_state_percent": {"Mn 3d": 77, "O 2p": 3, "P 3p": 2, "H 1s": 1, "the rest": 17}}, "ground_state": {"method": "r²SCAN+U", "program": "our DFT code", "energy_above_hull_meV_per_atom": 0, "magnetic_order": "antiferromagnetic"}, "notes_on_the_results": {"notes": ["The highest energy at which K 3p holds most of the states is −12.00 eV, and the next band begins 1.95 eV above that."]}, "run_times": {"this_property": ["Our DFT code, r²SCAN+U single point with density of states (50 atoms, 45 k-points, 300-point k-mesh for the density of states, spin-polarised): 6.3 min on 16 vCPUs (AMD EPYC)."]}}